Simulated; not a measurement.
{"formula": "Li3BaReN3", "space_group": "R-3", "property": "electric field gradients and quadrupole couplings", "method": {"name": "r²SCAN", "program": "dft", "known_error": "In our tests on 74 crystals, 83 quadrupole couplings of various elements lay typically 10% from the measured ones, and within 25% four times in five, though small ones can be far off."}, "notes": ["The gradients are for atoms at rest. Vzz is the tensor's principal value of largest size. A coupling is the size of eQVzz/h, for the isotope's tabulated quadrupole moment Q (Stone, IAEA, INDC(NDS)-0833, 2021). The gradients are calculated with harder PAW data than usual, which can change the gradients at elements other than Re by about a tenth.", "Spin–orbit coupling is left out, which can move the gradients at and beside Re. In our tests it moved some heavy elements' by next to nothing, and Bi's in Bi₂Se₃ by over half."], "caution": "Some of these results are doubtful; see the notes after them.", "structure": {"cell": {"a": 5.944, "c": 20.139}, "sites": [["Li", "18f", 0.0255, 0.3943, 0.3675], ["Ba", "6c", 0, 0, 0.1634], ["Re", "6c", 0, 0, 0.4372], ["N", "18f", 0.0049, 0.2955, 0.5971]], "relaxed_in": "r²SCAN", "starting_structure": "a guess, made by putting other elements into a structure that a learned potential had relaxed, and scaling its cell"}, "values": {"sites": {"Li": {"Vzz_1e21_V_per_m2": 0.108, "asymmetry": 0.92, "isotope": "7Li", "quadrupole_coupling_size_MHz": 0.104, "highest_NQR_line_MHz": 0.059}, "Ba": {"Vzz_1e21_V_per_m2": -14.9, "asymmetry": 0.0, "isotope": "137Ba", "quadrupole_coupling_size_MHz": 84.8, "highest_NQR_line_MHz": 42.4}, "Re": {"Vzz_1e21_V_per_m2": 2.84, "asymmetry": 0.0, "Vzz_axis": "along c", "isotope": "187Re", "quadrupole_coupling_size_MHz": 133, "highest_NQR_line_MHz": 39.9}, "N": {"Vzz_1e21_V_per_m2": -2.3, "asymmetry": 0.37, "isotope": "14N", "quadrupole_coupling_size_MHz": 1.14, "highest_NQR_line_MHz": 0.961}}}, "ground_state": {"method": "r²SCAN", "program": "dft", "energy_above_hull_meV_per_atom": 0, "magnetic_order": "none"}, "notes_on_the_results": {"notes": ["By Löwdin's projections, Re's d orbitals hold 5.38 electrons, and dxy + dx²−y² − (dxz + dyz)/2 − dz² is −0.44, with z along the axis of Vzz. These counts move charge from anions to cations, so they compare only between sites with like neighbours, and to about 0.03 electron. A positive imbalance makes Vzz more positive, but uneven p orbitals, which aren't counted, often outweigh it.", "Where the asymmetry is near 1, Vzz's sign and axis say little.", "The remaining notes are on the crystal's structure and ground state.", "At its size, the gap in r²SCAN is typically 20 to 40% too narrow, by our tests, and can be under half the real one."]}, "run_times": {"this_property": ["r²SCAN single point with electric field gradients (16 atoms, 196 k-points, 800 eV cutoff): 31 s on 4 vCPUs (Intel Xeon).", "r²SCAN single point (16 atoms, 196 k-points): 17 s on 4 vCPUs (Intel Xeon).", "Together these used 3.2 vCPU-minutes."]}}